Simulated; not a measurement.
{"formula": "CrFeZn2", "space_group": "P4mm", "property": "relaxed structure and formation energy", "method": {"name": "r²SCAN", "program": "dft", "known_error": "On magnetic metals in our tests, it missed measured formation enthalpies by 0.08 eV per atom and volumes by 2% on average. Its competing phases and elements may have used any of our builds. Put on one zero, their energies agreed within 0.13 meV per atom in nine of ten, but about one magnetic run in fifty ended in another state."}, "notes": ["A learned potential took the relaxation's first steps, and DFT finished it. No distortion of lower symmetry was looked for, except any that an order of spins or orbitals brings, so the crystal may be unstable against one.", "The hull is built from a list of measured and predicted phases of these elements, in the same method. Most of those were relaxed by a learned potential and then loosely by DFT, which in a few left the potential's cell as it was.", "In our tests the cohesive energies of 22 transition metals missed by 0.4 eV per atom on average, and a compound carries its elements' errors in proportion.", "The states at the Fermi level are averaged over about 0.1 eV.", "A label such as Zn1 counts that element's sites, in the structure's order.", "Our list of phases has no other structure of this formula, so none was compared.", "r²SCAN puts the magnetic metals Cr, Fe and Co too low in energy beside many of their compounds, so one that has been made can seem unstable, most of all where that element is among its competing phases. In our tests, the formation energies of CoSb, Co₂P, Zr₂Co, HfCo₂, FeGe, FeSi and Cr₃Si lay about 0.1 to 0.2 eV per atom above measured ones, but those of Pt's alloys with Cr or Fe (CrPt₃, FePt, FePt₃ and Fe₃Pt) lay about as far below.", "r²SCAN can give a metal moments that are too large, or that the real one lacks, and can choose the wrong order."], "caution": "Some of these results are doubtful; see the notes after them.", "structure": {"cell": {"a": 2.574, "c": 8.067}, "sites": [["Cr", "1a", 0, 0, 0], ["Fe", "1b", 0.5, 0.5, 0.2544], ["Zn", "1a", 0, 0, 0.4911], ["Zn", "1b", 0.5, 0.5, 0.7465]], "relaxed_in": "r²SCAN", "before_relaxation": {"source": "a calculated one from the Alexandria database", "space_group": "P4mm", "cell": {"a": 2.782, "c": 6.511}, "sites": [["Cr", "1a", 0, 0, 0], ["Fe", "1b", 0.5, 0.5, 0.1936], ["Zn", "1a", 0, 0, 0.449], ["Zn", "1b", 0.5, 0.5, 0.7311]]}}, "values": {"formation_energy_eV_per_atom": 0.067, "energy_above_hull_meV_per_atom": 152, "cohesive_energy_eV_per_atom": 2.71, "band_gap_eV": 0.0, "states_at_fermi_level_per_eV_per_atom": 0.38, "unenhanced_sommerfeld_coefficient_mJ_per_K2_per_mol_of_atoms": 0.9, "density_g_per_cm3": 7.41, "volume_Å3_per_atom": 13.37, "magnetic_order": "ferrimagnetic", "kind_of_order_is_decided_in_this_method": true, "net_moment_μB_per_formula_unit": 2.69, "dimensions_of_bonding": 3, "is_polar": true, "nearest_neighbours_Å": {"Cr–Cr": 2.57, "Fe–Fe": 2.57, "Zn–Zn": 2.57}, "neighbours": {"Cr": "4 Cr at 2.57 Å, 4 Zn at 2.74 Å and 4 Fe at 2.74 Å [cuboctahedron]", "Fe": "4 Fe at 2.57 Å, 4 Zn at 2.64 Å and 4 Cr at 2.74 Å [cuboctahedron]", "Zn1": "8 Zn (4 at 2.57 and 4 at 2.75 Å) and 4 Fe at 2.64 Å [cuboctahedron]", "Zn2": "8 Zn (4 at 2.57 and 4 at 2.75 Å) and 4 Cr at 2.74 Å [cuboctahedron]"}, "lowest_mixture_of_other_formulas": [{"formula": "CrZn2", "space_group": "P6_3/mmc", "share_of_atoms": 0.75, "formation_energy_eV_per_atom": -0.114, "structure_is_by_analogy": true}, {"formula": "Fe", "share_of_atoms": 0.25}], "energy_above_that_mixture_meV_per_atom": 152}, "notes_on_the_results": {"notes": ["The crystal's relaxation moved far from the starting structure.", "The formation energy is relative to antiferromagnetic bcc Cr, ferromagnetic bcc Fe and hcp Zn.", "In its magnetic order, a distortion shifts atoms by up to 0.01 Å, which is averaged out in the structure that is given."]}, "run_times": {"relaxation_and_ground_state": ["The learned potential PET-OMat, first guess at the structure, which DFT may not use (4 atoms): 9 s on 4 vCPUs (Intel Xeon).", "r²SCAN single point, 33 runs: from 5 s (4 atoms, 648 k-points, light settings) to 40 s (16 atoms, 196 k-points, spin-polarised, light settings) on 4 vCPUs, summing to 8.7 min.", "r²SCAN single point, 6 runs (spin-polarised): from 11 s (8 atoms, 400 k-points, light settings) to 18 s (16 atoms, 392 k-points) on 16 vCPUs (AMD EPYC), summing to 85 s.", "r²SCAN relaxation (4 atoms, 726 k-points, spin-polarised, 6 steps): 3.4 min on 4 vCPUs (AMD EPYC).", "r²SCAN relaxation, 7 runs (4 atoms, spin-polarised): from 12 s (648 k-points, 2 steps) to 44 s (768 k-points, 11 steps) on 4 vCPUs, summing to 3.1 min.", "r²SCAN relaxation, 12 runs: from 12 s (8 atoms, 392 k-points, spin-polarised, 2 steps) to 33 s (16 atoms, 245 k-points, spin-polarised, 8 steps) on 16 vCPUs (AMD EPYC), summing to 4.2 min.", "r²SCAN single point, 4 runs (4 atoms, spin-polarised, light settings): from 29 s (648 k-points) to 2.2 min (576 k-points) on 4 vCPUs (AMD EPYC), summing to 4.0 min.", "r²SCAN single point with band energies (8 atoms, 784 k-points, bands at 205 k-points, spin-polarised): 23 s on 16 vCPUs (AMD EPYC).", "Together these used 2.9 vCPU-hours."]}}